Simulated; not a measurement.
{"formula": "Y3Cu2In9", "space_group": "Immm", "property": "optical response and colour of a metal", "method": {"name": "r²SCAN", "program": "dft", "known_error": "In our tests on 21 metals, its reflectance near 633 nm missed the measured one by 4 percentage points in the median, but by 19 to 28 in copper, TiN and AuAl₂, and in an earlier test by 38 in VN."}, "notes": ["The spectrum is that of independent particles, without local fields or spin–orbit coupling. The free electrons' damping isn't calculated, but taken as 0.1 eV. The transitions between bands are smeared by 0.1 eV, and their lifetimes, which would smooth peaks and dips, are left out.", "A reflectance is a flat surface's at normal incidence, and the colour is that of its mirror reflection in daylight. They and ε are means over polarisations. The film is free-standing and has that mean ε, and the sunlight is AM1.5G. The sphere is far smaller than the wavelength, and a value for a range is a mean over photon energy. The dip is the lowest clear local minimum from 390 to 750 nm, and its place is only rough.", "The lowest plasmon is taken as the first energy at which ε₁ rises through zero with an ε₂ under 2, or under 5 if that zero is sharp. The strongest peak of energy loss can lie far higher. Over 8 eV ε₁ often grazes zero, so the plasmon can be many eV wide, and another zero could have counted. Its energy hasn't been tested against measurement."], "structure": {"cell": {"a": 4.463, "b": 11.254, "c": 12.866}, "sites": [["Y", "2a", 0, 0, 0], ["Y", "4i", 0, 0, 0.3171], ["Cu", "4h", 0, 0.1955, 0.5], ["In", "2d", 0.5, 0, 0.5], ["In", "8l", 0, 0.2862, 0.1314], ["In", "8l", 0, 0.3735, 0.3502]], "relaxed_in": "r²SCAN", "starting_structure": "a guess, made by putting other elements into a known structure and scaling its cell"}, "values": {"unscreened_plasma_energy_of_free_electrons_eV": 3.77, "least_unscreened_plasma_energy_over_polarisations_eV": 2.92, "polarisation_of_plasmon_and_onset": "along b", "lowest_plasmon_eV": 12.07, "interband_onset_eV": null, "reflectance_percent": {"450 nm": 61, "550 nm": 60, "633 nm": 62, "650 nm": 63}, "permittivity_at_633_nm": {"ε1": -5.2, "ε2": 26}, "dip_in_reflectance": {"wavelength_nm": 510, "reflectance_percent": 59}, "interband_ε2": {"0.5 eV": 65, "0.75 eV": 52, "1 eV": 44, "1.25 eV": 36, "1.5 eV": 34, "2 eV": 25, "3 eV": 18, "5 eV": 5.6}, "plasmonic_quality_−ε1/ε2_at_633_nm": 0.2, "colour_CIELAB": {"L*": 82, "a*": 2, "b*": -1, "C*": 2}, "sunlight_absorbed_by_an_opaque_piece_percent": 36, "daylight_through_a_10_nm_film_percent": 17, "width_of_hyperbolic_range_eV": 0.0, "absorption_of_a_small_sphere_in_water_um2_per_um3": {"400 to 700 nm": 11, "700 to 1350 nm": 3.8}, "mean_interband_ε2_from_800_to_2500_nm": 45}, "ground_state": {"method": "r²SCAN", "program": "dft", "energy_above_hull_meV_per_atom": 101, "magnetic_order": "none"}, "notes_on_the_results": {"notes": ["The free electrons' plasma energy is 3.77 eV (4.0 along a, 4.2 along b and 2.9 along c). The plasmon is given for light polarised along b, where the crystal conducts best. With the transitions between bands, the lowest plasmon lies at 12.07 eV, where that polarisation's ε₁ rises through zero and ε₂, with the free electrons' part, is 0.26.", "For light polarised along b, the ε₂ of the transitions between bands is already over 1 at 0.3 eV, the lowest energy that is looked at, so no onset is given. A clear window, in which it stays under 1 just above the plasmon, is looked for only where the plasmon lies under 5 eV.", "At 633 nm, depending on the polarisation, it reflects 60% along a, 63% along b and 63% along c, a contrast of 3 points.", "The absorption of a small sphere of it in water has no strong, clear peak between 0.5 and 5 eV, but rises to 78 μm² per μm³ by 5 eV. The sphere's plasmon needs ε₁ near −3.5 and a small ε₂.", "From 0.40 eV to 1.78 eV, ε₁ is negative for one polarisation and positive for another. But to count as hyperbolic it has to be larger in size than ε₂ in both, and no such range is 0.05 eV wide. Within that stretch it comes nearest at 1.04 eV, where ε is 2.7 + 35i along a, −24 + 55i along b and 14 + 42i along c."]}, "run_times": {"this_property": ["r²SCAN single point with independent-particle optics (14 atoms, 192 k-points, 202 bands, k·p interpolation between the k-points): 4.9 min on 4 vCPUs (Intel Xeon)."]}}